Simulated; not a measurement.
{"material": "amorphous Ga₀.₆Ti₀.₄O₁.₀₃N₀.₄₄ on GaN", "family": "amorphous insulators on GaN and silicon carbide", "design": {"channel": "GaN", "host": "Ga", "guest": "Ti", "share": 0.4, "nitrogen": 0.3}, "what": "one periodic stack of amorphous Ga₀.₆Ti₀.₄O₁.₀₃N₀.₄₄ and GaN(0001), with two interfaces", "formula": "Ga150Ti20H18N144O58", "method": "Quenched from the melt with the learned potential PET-MAD, and partly relaxed in r²SCAN with the channel's inner planes held. The barriers use this stack's line-up, HSE06 edges for the channel, and dielectric-dependent PBE0 edges for the vibrating glass. The channel is two mirrored halves, whose backs are capped with hydrogen and face each other across a gap.", "check_against_measurements": {"summary": "Barriers for holes were compared with 18 photoemission values from three groups, mostly of simple oxides on GaN. A change of insulator within one group's values was 0.63 eV off, against 1.03 eV for predicting no change, but among the metal oxides alone it was hardly better than predicting no change. Barriers for electrons failed the same check (1.6 eV off, no better than no change), and oxynitrides, the interface's own dipole and the other properties are unchecked.", "properties": {"barrier for holes": {"bar": "missed, with an error in a change of 0.63 eV, where 0.5 was allowed and predicting no change gives 1.03", "least_change_taken_as_resolved": "0.65 eV"}}, "failed": {"barrier for electrons": "an error in a change of 1.63 eV, against a bar of 0.50 and 1.60 for predicting no change"}}, "known_limit": "Against 12 measured cases on GaN and SiC, ten of this method's conduction edges were within about 0.8 eV, as often high as low. MgO's was about 3 eV too low, and that of an oxide of Al and Ti 1.5 eV too high. So a change in the barrier for electrons between insulators was no better than predicting none.", "caveats": ["By our own rule, a cell is partly crystallised if its cations' strongest Bragg peak is over half a perfect crystal's. Glassy ones have 0.15 to 0.4 of it, and some lie between.", "The hybrid's gaps of these glasses can miss those of real films by about 2 eV either way. Silica's is 9.9 eV against a measured 8.9 (Afanas'ev and Stesmans, 2000), and MgO's barriers on GaN are 2.3 eV for holes and 0.1 for electrons, against a measured 1.2 and 2.8 (Supardan and colleagues, 2019)."], "against_photoemission": "This very pair wasn't compared. In the check's Ga₂O₃ on GaN, the insulator's conduction edge over the channel's valence edge is 0.38 eV below one group's measured value, and the barrier for holes is within 0.1 eV of one group's measured value. Nitrogen moves the valence edge, and this design may miss by another amount.", "quench_ps": 14.4, "partly_crystallised": false, "strongest_bragg_peak_of_the_cations": 0.28, "barriers_ev": {"electrons": 0.914, "holes": -0.144}, "r2scan_gap_at_one_k_point_ev": 1.247, "largest_force_left_ev_angstrom": 0.103, "structure_from_learned_potential": {"lattice_angstrom": [[9.567, 5.524, 0.0], [-9.567, 5.524, 0.0], [0.0, 0.0, 46.097]], "sites_fractional": [["Ga", 0.9951, 0.4967, 0.6074], ["Ga", 0.1638, 0.8265, 0.6077], ["Ga", 0.9936, 0.9919, 0.6082], ["Ga", 0.1677, 0.3369, 0.6105], ["Ga", 0.3305, 0.6666, 0.6069], ["Ga", 0.3271, 0.161, 0.6089], ["Ga", 0.4968, 0.4953, 0.6093], ["Ga", 0.6613, 0.835, 0.6089], ["Ga", 0.4977, 0.0016, 0.6088], ["Ga", 0.6602, 0.3274, 0.6071], ["Ga", 0.8266, 0.6598, 0.6072], ["Ga", 0.8409, 0.1677, 0.6105], ["N", 0.1624, 0.6621, 0.5942], ["N", 0.3285, 0.9965, 0.5946], ["N", 0.1616, 0.1652, 0.5962], ["N", 0.3324, 0.5, 0.5948], ["N", 0.4962, 0.8356, 0.5945], ["N", 0.4926, 0.3275, 0.5943], ["N", 0.6615, 0.6658, 0.5946], ["N", 0.8307, 0.999, 0.595], ["N", 0.6712, 0.1646, 0.5959], ["N", 0.8277, 0.4941, 0.5942], ["N", 0.997, 0.8265, 0.5944], ["N", 0.0014, 0.333, 0.5949], ["Ga", 0.1663, 0.6663, 0.5518], ["Ga", 0.333, 0.9999, 0.5522], ["Ga", 0.1663, 0.1671, 0.5531], ["Ga", 0.3332, 0.4994, 0.5525], ["Ga", 0.5001, 0.834, 0.5522], ["Ga", 0.4987, 0.3328, 0.5521], ["Ga", 0.6654, 0.6665, 0.5524], ["Ga", 0.8329, 0.0001, 0.5525], ["Ga", 0.6681, 0.1661, 0.5528], ["Ga", 0.8327, 0.4994, 0.5519], ["Ga", 0.9997, 0.8326, 0.5521], ["Ga", 0.0004, 0.3327, 0.5526], ["N", 0.0, 0.5, 0.5384], ["N", 0.1667, 0.8333, 0.5384], ["N", 0.0, 0.0, 0.5384], ["N", 0.1667, 0.3333, 0.5384], ["N", 0.3333, 0.6667, 0.5384], ["N", 0.3333, 0.1667, 0.5384], ["N", 0.5, 0.5, 0.5384], ["N", 0.6667, 0.8333, 0.5384], ["N", 0.5, 0.0, 0.5384], ["N", 0.6667, 0.3333, 0.5384], ["N", 0.8333, 0.6667, 0.5384], ["N", 0.8333, 0.1667, 0.5384], ["Ga", 0.0, 0.5, 0.496], ["Ga", 0.1667, 0.8333, 0.496], ["Ga", 0.0, 0.0, 0.496], ["Ga", 0.1667, 0.3333, 0.496], ["Ga", 0.3333, 0.6667, 0.496], ["Ga", 0.3333, 0.1667, 0.496], ["Ga", 0.5, 0.5, 0.496], ["Ga", 0.6667, 0.8333, 0.496], ["Ga", 0.5, 0.0, 0.496], ["Ga", 0.6667, 0.3333, 0.496], ["Ga", 0.8333, 0.6667, 0.496], ["Ga", 0.8333, 0.1667, 0.496], ["N", 0.1667, 0.6667, 0.4821], ["N", 0.3333, 1.0, 0.4821], ["N", 0.1667, 0.1667, 0.4821], ["N", 0.3333, 0.5, 0.4821], ["N", 0.5, 0.8333, 0.4821], ["N", 0.5, 0.3333, 0.4821], ["N", 0.6667, 0.6667, 0.4821], ["N", 0.8333, 1.0, 0.4821], ["N", 0.6667, 0.1667, 0.4821], ["N", 0.8333, 0.5, 0.4821], ["N", 0.0, 0.8333, 0.4821], ["N", 1.0, 0.3333, 0.4821], ["Ga", 0.1667, 0.6667, 0.4396], ["Ga", 0.3333, 1.0, 0.4396], ["Ga", 0.1667, 0.1667, 0.4396], ["Ga", 0.3333, 0.5, 0.4396], ["Ga", 0.5, 0.8333, 0.4396], ["Ga", 0.5, 0.3333, 0.4396], ["Ga", 0.6667, 0.6667, 0.4396], ["Ga", 0.8333, 1.0, 0.4396], ["Ga", 0.6667, 0.1667, 0.4396], ["Ga", 0.8333, 0.5, 0.4396], ["Ga", 0.0, 0.8333, 0.4396], ["Ga", 1.0, 0.3333, 0.4396], ["N", 0.0, 0.5, 0.4258], ["N", 0.1667, 0.8333, 0.4258], ["N", 0.0, 0.0, 0.4258], ["N", 0.1667, 0.3333, 0.4258], ["N", 0.3333, 0.6667, 0.4258], ["N", 0.3333, 0.1667, 0.4258], ["N", 0.5, 0.5, 0.4258], ["N", 0.6667, 0.8333, 0.4258], ["N", 0.5, 0.0, 0.4258], ["N", 0.6667, 0.3333, 0.4258], ["N", 0.8333, 0.6667, 0.4258], ["N", 0.8333, 0.1667, 0.4258], ["Ga", 0.0, 0.5, 0.3833], ["Ga", 0.1667, 0.8333, 0.3833], ["Ga", 0.0, 0.0, 0.3833], ["Ga", 0.1667, 0.3333, 0.3833], ["Ga", 0.3333, 0.6667, 0.3833], ["Ga", 0.3333, 0.1667, 0.3833], ["Ga", 0.5, 0.5, 0.3833], ["Ga", 0.6667, 0.8333, 0.3833], ["Ga", 0.5, 0.0, 0.3833], ["Ga", 0.6667, 0.3333, 0.3833], ["Ga", 0.8333, 0.6667, 0.3833], ["Ga", 0.8333, 0.1667, 0.3833], ["N", 0.1667, 0.6667, 0.3694], ["N", 0.3333, 1.0, 0.3694], ["N", 0.1667, 0.1667, 0.3694], ["N", 0.3333, 0.5, 0.3694], ["N", 0.5, 0.8333, 0.3694], ["N", 0.5, 0.3333, 0.3694], ["N", 0.6667, 0.6667, 0.3694], ["N", 0.8333, 1.0, 0.3694], ["N", 0.6667, 0.1667, 0.3694], ["N", 0.8333, 0.5, 0.3694], ["N", 0.0, 0.8333, 0.3694], ["N", 1.0, 0.3333, 0.3694], ["H", 0.3333, 1.0, 0.3473], ["H", 0.1667, 0.1667, 0.3473], ["H", 0.3333, 0.5, 0.3473], ["H", 0.5, 0.8333, 0.3473], ["H", 0.6667, 0.6667, 0.3473], ["H", 0.6667, 0.1667, 0.3473], ["H", 0.8333, 0.5, 0.3473], ["H", 0.0, 0.8333, 0.3473], ["H", 1.0, 0.3333, 0.3473], ["Ga", 0.9947, 0.5014, 0.0009], ["Ga", 0.1698, 0.8351, 0.9971], ["Ga", 0.0076, 0.008, 0.9982], ["Ga", 0.1677, 0.3412, 0.9999], ["Ga", 0.336, 0.6691, 0.0016], ["Ga", 0.3372, 0.173, 0.004], ["Ga", 0.496, 0.4989, 0.0016], ["Ga", 0.6699, 0.8386, 0.0013], ["Ga", 0.5038, 0.0013, 0.0011], ["Ga", 0.6655, 0.3356, 0.0006], ["Ga", 0.8295, 0.6682, 0.9977], ["Ga", 0.8375, 0.17, 0.9983], ["N", 0.1665, 0.6697, 0.0126], ["N", 0.3336, 0.9991, 0.0134], ["N", 0.1674, 0.1728, 0.0142], ["N", 0.3341, 0.5039, 0.0155], ["N", 0.5025, 0.8357, 0.0151], ["N", 0.5038, 0.338, 0.0159], ["N", 0.6661, 0.6685, 0.0132], ["N", 0.84, 0.0048, 0.0132], ["N", 0.6701, 0.17, 0.0137], ["N", 0.8297, 0.5054, 0.0142], ["N", 0.0014, 0.8353, 0.0107], ["N", 0.9979, 0.336, 0.0144], ["Ga", 0.1665, 0.6672, 0.0559], ["Ga", 0.3331, 0.9987, 0.0563], ["Ga", 0.1657, 0.1676, 0.0565], ["Ga", 0.3332, 0.5001, 0.057], ["Ga", 0.5005, 0.8335, 0.057], ["Ga", 0.5013, 0.3345, 0.0574], ["Ga", 0.6671, 0.6667, 0.0561], ["Ga", 0.8349, 0.0016, 0.0559], ["Ga", 0.6679, 0.1675, 0.0561], ["Ga", 0.8326, 0.5008, 0.0563], ["Ga", 0.0002, 0.8334, 0.0551], ["Ga", 0.9995, 0.3332, 0.0563], ["N", 0.0, 0.5, 0.0702], ["N", 0.1667, 0.8333, 0.0702], ["N", 0.0, 0.0, 0.0702], ["N", 0.1667, 0.3333, 0.0702], ["N", 0.3333, 0.6667, 0.0702], ["N", 0.3333, 0.1667, 0.0702], ["N", 0.5, 0.5, 0.0702], ["N", 0.6667, 0.8333, 0.0702], ["N", 0.5, 0.0, 0.0702], ["N", 0.6667, 0.3333, 0.0702], ["N", 0.8333, 0.6667, 0.0702], ["N", 0.8333, 0.1667, 0.0702], ["Ga", 0.0, 0.5, 0.1127], ["Ga", 0.1667, 0.8333, 0.1127], ["Ga", 0.0, 0.0, 0.1127], ["Ga", 0.1667, 0.3333, 0.1127], ["Ga", 0.3333, 0.6667, 0.1127], ["Ga", 0.3333, 0.1667, 0.1127], ["Ga", 0.5, 0.5, 0.1127], ["Ga", 0.6667, 0.8333, 0.1127], ["Ga", 0.5, 0.0, 0.1127], ["Ga", 0.6667, 0.3333, 0.1127], ["Ga", 0.8333, 0.6667, 0.1127], ["Ga", 0.8333, 0.1667, 0.1127], ["N", 0.1667, 0.6667, 0.1266], ["N", 0.3333, 1.0, 0.1266], ["N", 0.1667, 0.1667, 0.1266], ["N", 0.3333, 0.5, 0.1266], ["N", 0.5, 0.8333, 0.1266], ["N", 0.5, 0.3333, 0.1266], ["N", 0.6667, 0.6667, 0.1266], ["N", 0.8333, 1.0, 0.1266], ["N", 0.6667, 0.1667, 0.1266], ["N", 0.8333, 0.5, 0.1266], ["N", 0.0, 0.8333, 0.1266], ["N", 1.0, 0.3333, 0.1266], ["Ga", 0.1667, 0.6667, 0.169], ["Ga", 0.3333, 1.0, 0.169], ["Ga", 0.1667, 0.1667, 0.169], ["Ga", 0.3333, 0.5, 0.169], ["Ga", 0.5, 0.8333, 0.169], ["Ga", 0.5, 0.3333, 0.169], ["Ga", 0.6667, 0.6667, 0.169], ["Ga", 0.8333, 1.0, 0.169], ["Ga", 0.6667, 0.1667, 0.169], ["Ga", 0.8333, 0.5, 0.169], ["Ga", 0.0, 0.8333, 0.169], ["Ga", 1.0, 0.3333, 0.169], ["N", 0.0, 0.5, 0.1829], ["N", 0.1667, 0.8333, 0.1829], ["N", 0.0, 0.0, 0.1829], ["N", 0.1667, 0.3333, 0.1829], ["N", 0.3333, 0.6667, 0.1829], ["N", 0.3333, 0.1667, 0.1829], ["N", 0.5, 0.5, 0.1829], ["N", 0.6667, 0.8333, 0.1829], ["N", 0.5, 0.0, 0.1829], ["N", 0.6667, 0.3333, 0.1829], ["N", 0.8333, 0.6667, 0.1829], ["N", 0.8333, 0.1667, 0.1829], ["Ga", 0.0, 0.5, 0.2254], ["Ga", 0.1667, 0.8333, 0.2254], ["Ga", 0.0, 0.0, 0.2254], ["Ga", 0.1667, 0.3333, 0.2254], ["Ga", 0.3333, 0.6667, 0.2254], ["Ga", 0.3333, 0.1667, 0.2254], ["Ga", 0.5, 0.5, 0.2254], ["Ga", 0.6667, 0.8333, 0.2254], ["Ga", 0.5, 0.0, 0.2254], ["Ga", 0.6667, 0.3333, 0.2254], ["Ga", 0.8333, 0.6667, 0.2254], ["Ga", 0.8333, 0.1667, 0.2254], ["N", 0.1667, 0.6667, 0.2393], ["N", 0.3333, 1.0, 0.2393], ["N", 0.1667, 0.1667, 0.2393], ["N", 0.3333, 0.5, 0.2393], ["N", 0.5, 0.8333, 0.2393], ["N", 0.5, 0.3333, 0.2393], ["N", 0.6667, 0.6667, 0.2393], ["N", 0.8333, 1.0, 0.2393], ["N", 0.6667, 0.1667, 0.2393], ["N", 0.8333, 0.5, 0.2393], ["N", 0.0, 0.8333, 0.2393], ["N", 1.0, 0.3333, 0.2393], ["H", 0.3333, 1.0, 0.2614], ["H", 0.1667, 0.1667, 0.2614], ["H", 0.3333, 0.5, 0.2614], ["H", 0.5, 0.8333, 0.2614], ["H", 0.6667, 0.6667, 0.2614], ["H", 0.6667, 0.1667, 0.2614], ["H", 0.8333, 0.5, 0.2614], ["H", 0.0, 0.8333, 0.2614], ["H", 1.0, 0.3333, 0.2614], ["Ga", 0.271, 0.7709, 0.7895], ["Ti", 0.4201, 0.4736, 0.7747], ["Ga", 0.6959, 0.0735, 0.8429], ["N", 0.1407, 0.1923, 0.8575], ["N", 0.0771, 0.9251, 0.7038], ["O", 0.706, 0.6636, 0.6947], ["O", 0.878, 0.3224, 0.6998], ["O", 0.4205, 0.5795, 0.8594], ["O", 0.8186, 0.4499, 0.7668], ["O", 0.6113, 0.1493, 0.9081], ["N", 0.8464, 0.1782, 0.9559], ["N", 0.4842, 0.485, 0.651], ["N", 0.2727, 0.9968, 0.747], ["Ga", 0.2356, 0.7206, 0.6736], ["Ga", 0.1215, 0.8107, 0.7333], ["Ga", 0.422, 0.9702, 0.7313], ["Ti", 0.3147, 0.5143, 0.9383], ["O", 0.7336, 0.2192, 0.8153], ["O", 0.3918, 0.4569, 0.703], ["O", 0.4562, 0.345, 0.8644], ["Ti", 0.5132, 0.718, 0.8334], ["N", 0.383, 0.5886, 0.7511], ["Ti", 0.1365, 0.8397, 0.8555], ["Ti", 0.4521, 0.033, 0.891], ["Ga", 0.2211, 0.7486, 0.9267], ["O", 0.6275, 0.4661, 0.9147], ["O", 0.9753, 0.1703, 0.7994], ["O", 0.6884, 0.811, 0.7458], ["Ga", 0.2123, 0.5193, 0.8266], ["O", 0.9223, 0.7504, 0.742], ["N", 0.6918, 0.6531, 0.8632], ["O", 0.4564, 0.4663, 0.9622], ["N", 0.9018, 0.528, 0.8537], ["O", 0.4921, 0.0357, 0.6481], ["Ga", 0.5162, 0.8312, 0.9414], ["Ga", 0.655, 0.4962, 0.6693], ["Ti", 0.0111, 0.3846, 0.6732], ["O", 0.1805, 0.359, 0.6514], ["O", 0.2837, 0.0085, 0.8644], ["O", 0.535, 0.9955, 0.9614], ["O", 0.1206, 0.7359, 0.8909], ["Ga", 0.0025, 0.3691, 0.9424], ["N", 0.1716, 0.3917, 0.961], ["O", 0.6836, 0.8538, 0.9611], ["N", 0.5939, 0.5147, 0.751], ["O", 0.898, 0.1932, 0.6509], ["Ga", 0.7833, 0.6027, 0.766], ["O", 0.3464, 0.2815, 0.7586], ["N", 0.65, 0.8291, 0.6502], ["O", 0.127, 0.1988, 0.694], ["O", 0.7974, 0.6506, 0.9555], ["Ga", 0.7214, 0.2199, 0.7232], ["Ti", 0.1788, 0.092, 0.7233], ["O", 0.5007, 0.741, 0.6992], ["N", 0.574, 0.0599, 0.7026], ["N", 0.0434, 0.4546, 0.807], ["N", 0.9795, 0.9576, 0.6492], ["O", 0.7952, 0.1547, 0.7519], ["O", 0.3609, 0.691, 0.9614], ["O", 0.2751, 0.8297, 0.706], ["O", 0.6909, 0.8995, 0.8433], ["N", 0.8543, 0.7052, 0.8007], ["Ti", 0.8743, 0.8886, 0.73], ["O", 0.2828, 0.397, 0.8068], ["O", 0.3403, 0.6827, 0.6476], ["N", 0.1512, 0.0588, 0.8021], ["O", 0.0707, 0.3869, 0.7484], ["O", 0.9902, 0.4901, 0.6476], ["Ti", 0.5127, 0.5059, 0.8814], ["Ti", 0.02, 0.536, 0.8837], ["Ti", 0.0411, 0.2679, 0.8745], ["Ti", 0.8119, 0.8445, 0.8678], ["O", 0.5504, 0.6588, 0.7981], ["O", 0.3676, 0.2037, 0.7018], ["Ga", 0.2151, 0.5633, 0.734], ["Ti", 0.3113, 0.3315, 0.676], ["Ti", 0.6436, 0.2857, 0.7914], ["O", 0.6619, 0.4353, 0.8131], ["O", 0.8051, 0.6417, 0.6472], ["N", 0.0072, 0.0567, 0.7451], ["N", 0.8328, 0.9009, 0.9079], ["O", 0.3461, 0.182, 0.9647], ["N", 0.115, 0.4551, 0.864], ["O", 0.4029, 0.867, 0.9128], ["O", 0.9548, 0.496, 0.9619], ["O", 0.6221, 0.3169, 0.6466], ["O", 0.8181, 0.9654, 0.6961], ["Ga", 0.5135, 0.3337, 0.7309], ["O", 0.8641, 0.2073, 0.8584], ["Ga", 0.1407, 0.9573, 0.6649], ["Ti", 0.7807, 0.4779, 0.9377], ["O", 0.1777, 0.5648, 0.9203], ["Ga", 0.018, 0.8701, 0.8078], ["Ga", 0.0015, 0.499, 0.7721], ["O", 0.8868, 0.427, 0.912], ["Ga", 0.5265, 0.7664, 0.7673], ["N", 0.3392, 0.1438, 0.9121], ["Ga", 0.7169, 0.7459, 0.9332], ["Ga", 0.7991, 0.7977, 0.6639], ["Ga", 0.91, 0.0619, 0.9335], ["Ga", 0.2885, 0.1815, 0.8751], ["O", 0.4462, 0.8799, 0.7657], ["O", 0.1847, 0.8565, 0.9543], ["N", 0.1472, 0.6724, 0.7564], ["N", 0.9787, 0.8537, 0.8511], ["Ga", 0.2087, 0.0385, 0.9419], ["O", 0.039, 0.0282, 0.9567], ["O", 0.1601, 0.5483, 0.6948], ["Ti", 0.9667, 0.1992, 0.7605], ["N", 0.3519, 0.7097, 0.8185], ["Ti", 0.7854, 0.5915, 0.8344], ["Ti", 0.5018, 0.1714, 0.6712], ["Ti", 0.4593, 0.3327, 0.9364], ["Ga", 0.5584, 0.6271, 0.7218], ["Ga", 0.9031, 0.3723, 0.8338], ["O", 0.5259, 0.0164, 0.8579], ["O", 0.5894, 0.2304, 0.749], ["Ga", 0.6717, 0.1664, 0.9455], ["O", 0.3631, 0.4067, 0.9121], ["N", 0.65, 0.3243, 0.9584], ["Ga", 0.6274, 0.9276, 0.6858], ["O", 0.1657, 0.8176, 0.8154], ["O", 0.6257, 0.3601, 0.6974], ["O", 0.0187, 0.2353, 0.9134], ["O", 0.4685, 0.1661, 0.8002], ["O", 0.169, 0.8172, 0.6492], ["Ga", 0.9655, 0.0947, 0.6717], ["Ti", 0.1406, 0.2073, 0.8162], ["Ga", 0.3098, 0.1109, 0.7798], ["O", 0.5311, 0.6831, 0.9206], ["O", 0.3099, 0.139, 0.6508], ["Ga", 0.4847, 0.6547, 0.6625]]}, "structure_after_r2scan": {"lattice_angstrom": [[9.567, 5.524, 0.0], [-9.567, 5.524, 0.0], [0.0, 0.0, 46.097]], "sites_fractional": [["Ga", 0.9968, 0.4968, 0.6076], ["Ga", 0.1658, 0.8267, 0.6082], ["Ga", 0.996, 0.9923, 0.6085], ["Ga", 0.1693, 0.337, 0.6106], ["Ga", 0.3323, 0.667, 0.6073], ["Ga", 0.3293, 0.1618, 0.6093], ["Ga", 0.4987, 0.4951, 0.6096], ["Ga", 0.6633, 0.8352, 0.6092], ["Ga", 0.4994, 0.0024, 0.609], ["Ga", 0.6623, 0.3276, 0.6074], ["Ga", 0.829, 0.6605, 0.6073], ["Ga", 0.8432, 0.1679, 0.6106], ["N", 0.1643, 0.6625, 0.5943], ["N", 0.3301, 0.997, 0.5947], ["N", 0.1638, 0.1656, 0.5962], ["N", 0.3343, 0.5004, 0.5949], ["N", 0.4979, 0.8362, 0.5946], ["N", 0.4947, 0.3274, 0.5943], ["N", 0.6635, 0.666, 0.5946], ["N", 0.833, 0.9993, 0.595], ["N", 0.6731, 0.1651, 0.5958], ["N", 0.8296, 0.4944, 0.5943], ["N", 0.9994, 0.8271, 0.5945], ["N", 0.0033, 0.3336, 0.5948], ["Ga", 0.1665, 0.6663, 0.552], ["Ga", 0.3331, 0.0, 0.5524], ["Ga", 0.1665, 0.1672, 0.5532], ["Ga", 0.3334, 0.4995, 0.5527], ["Ga", 0.5002, 0.8342, 0.5524], ["Ga", 0.4988, 0.3328, 0.5523], ["Ga", 0.6657, 0.6666, 0.5526], ["Ga", 0.8331, 0.0002, 0.5527], ["Ga", 0.6682, 0.1663, 0.5529], ["Ga", 0.8329, 0.4994, 0.5521], ["Ga", 0.0, 0.8326, 0.5523], ["Ga", 0.0006, 0.3329, 0.5526], ["N", 0.0, 0.5, 0.5384], ["N", 0.1667, 0.8333, 0.5384], ["N", 0.0, 0.0, 0.5384], ["N", 0.1667, 0.3333, 0.5384], ["N", 0.3333, 0.6667, 0.5384], ["N", 0.3333, 0.1667, 0.5384], ["N", 0.5, 0.5, 0.5384], ["N", 0.6667, 0.8333, 0.5384], ["N", 0.5, 0.0, 0.5384], ["N", 0.6667, 0.3333, 0.5384], ["N", 0.8333, 0.6667, 0.5384], ["N", 0.8333, 0.1667, 0.5384], ["Ga", 0.0, 0.5, 0.496], ["Ga", 0.1667, 0.8333, 0.496], ["Ga", 0.0, 0.0, 0.496], ["Ga", 0.1667, 0.3333, 0.496], ["Ga", 0.3333, 0.6667, 0.496], ["Ga", 0.3333, 0.1667, 0.496], ["Ga", 0.5, 0.5, 0.496], ["Ga", 0.6667, 0.8333, 0.496], ["Ga", 0.5, 0.0, 0.496], ["Ga", 0.6667, 0.3333, 0.496], ["Ga", 0.8333, 0.6667, 0.496], ["Ga", 0.8333, 0.1667, 0.496], ["N", 0.1667, 0.6667, 0.4821], ["N", 0.3333, 1.0, 0.4821], ["N", 0.1667, 0.1667, 0.4821], ["N", 0.3333, 0.5, 0.4821], ["N", 0.5, 0.8333, 0.4821], ["N", 0.5, 0.3333, 0.4821], ["N", 0.6667, 0.6667, 0.4821], ["N", 0.8333, 1.0, 0.4821], ["N", 0.6667, 0.1667, 0.4821], ["N", 0.8333, 0.5, 0.4821], ["N", 0.0, 0.8333, 0.4821], ["N", 1.0, 0.3333, 0.4821], ["Ga", 0.1667, 0.6667, 0.4396], ["Ga", 0.3333, 1.0, 0.4396], ["Ga", 0.1667, 0.1667, 0.4396], ["Ga", 0.3333, 0.5, 0.4396], ["Ga", 0.5, 0.8333, 0.4396], ["Ga", 0.5, 0.3333, 0.4396], ["Ga", 0.6667, 0.6667, 0.4396], ["Ga", 0.8333, 1.0, 0.4396], ["Ga", 0.6667, 0.1667, 0.4396], ["Ga", 0.8333, 0.5, 0.4396], ["Ga", 0.0, 0.8333, 0.4396], ["Ga", 1.0, 0.3333, 0.4396], ["N", 0.0, 0.5, 0.4258], ["N", 0.1667, 0.8333, 0.4258], ["N", 0.0, 0.0, 0.4258], ["N", 0.1667, 0.3333, 0.4258], ["N", 0.3333, 0.6667, 0.4258], ["N", 0.3333, 0.1667, 0.4258], ["N", 0.5, 0.5, 0.4258], ["N", 0.6667, 0.8333, 0.4258], ["N", 0.5, 0.0, 0.4258], ["N", 0.6667, 0.3333, 0.4258], ["N", 0.8333, 0.6667, 0.4258], ["N", 0.8333, 0.1667, 0.4258], ["Ga", 0.0, 0.5, 0.3833], ["Ga", 0.1667, 0.8333, 0.3833], ["Ga", 0.0, 0.0, 0.3833], ["Ga", 0.1667, 0.3333, 0.3833], ["Ga", 0.3333, 0.6667, 0.3833], ["Ga", 0.3333, 0.1667, 0.3833], ["Ga", 0.5, 0.5, 0.3833], ["Ga", 0.6667, 0.8333, 0.3833], ["Ga", 0.5, 0.0, 0.3833], ["Ga", 0.6667, 0.3333, 0.3833], ["Ga", 0.8333, 0.6667, 0.3833], ["Ga", 0.8333, 0.1667, 0.3833], ["N", 0.1667, 0.6667, 0.3694], ["N", 0.3333, 1.0, 0.3694], ["N", 0.1667, 0.1667, 0.3694], ["N", 0.3333, 0.5, 0.3694], ["N", 0.5, 0.8333, 0.3694], ["N", 0.5, 0.3333, 0.3694], ["N", 0.6667, 0.6667, 0.3694], ["N", 0.8333, 1.0, 0.3694], ["N", 0.6667, 0.1667, 0.3694], ["N", 0.8333, 0.5, 0.3694], ["N", 0.0, 0.8333, 0.3694], ["N", 1.0, 0.3333, 0.3694], ["H", 0.3333, 1.0, 0.3473], ["H", 0.1667, 0.1667, 0.3473], ["H", 0.3333, 0.5, 0.3473], ["H", 0.5, 0.8333, 0.3473], ["H", 0.6667, 0.6667, 0.3473], ["H", 0.6667, 0.1667, 0.3473], ["H", 0.8333, 0.5, 0.3473], ["H", 0.0, 0.8333, 0.3473], ["H", 1.0, 0.3333, 0.3473], ["Ga", 0.995, 0.5002, 0.0005], ["Ga", 0.1698, 0.8341, 0.9971], ["Ga", 0.0075, 0.0061, 0.998], ["Ga", 0.1688, 0.3396, 0.9997], ["Ga", 0.3359, 0.668, 0.0013], ["Ga", 0.3371, 0.1714, 0.0038], ["Ga", 0.4959, 0.4971, 0.0009], ["Ga", 0.67, 0.8371, 0.0012], ["Ga", 0.504, 0.9999, 0.0009], ["Ga", 0.6652, 0.3335, 0.0], ["Ga", 0.8293, 0.6663, 0.9974], ["Ga", 0.838, 0.1684, 0.9981], ["N", 0.1666, 0.6687, 0.0126], ["N", 0.3341, 0.9981, 0.0134], ["N", 0.1674, 0.1708, 0.0143], ["N", 0.3349, 0.5034, 0.0153], ["N", 0.5027, 0.8344, 0.015], ["N", 0.5038, 0.3368, 0.0156], ["N", 0.666, 0.6667, 0.013], ["N", 0.8403, 0.0033, 0.0132], ["N", 0.6705, 0.1687, 0.0137], ["N", 0.8295, 0.5037, 0.0139], ["N", 0.0011, 0.8335, 0.0108], ["N", 0.9989, 0.3352, 0.0142], ["Ga", 0.1665, 0.6671, 0.0557], ["Ga", 0.3332, 0.9986, 0.0561], ["Ga", 0.1657, 0.1674, 0.0564], ["Ga", 0.3333, 0.5001, 0.0568], ["Ga", 0.5004, 0.8334, 0.0568], ["Ga", 0.5014, 0.3345, 0.0572], ["Ga", 0.6669, 0.6663, 0.0558], ["Ga", 0.8351, 0.0015, 0.0558], ["Ga", 0.668, 0.1674, 0.056], ["Ga", 0.8324, 0.5007, 0.056], ["Ga", 1.0, 0.8332, 0.0549], ["Ga", 0.9995, 0.3332, 0.056], ["N", 0.0, 0.5, 0.0702], ["N", 0.1667, 0.8333, 0.0702], ["N", 0.0, 0.0, 0.0702], ["N", 0.1667, 0.3333, 0.0702], ["N", 0.3333, 0.6667, 0.0702], ["N", 0.3333, 0.1667, 0.0702], ["N", 0.5, 0.5, 0.0702], ["N", 0.6667, 0.8333, 0.0702], ["N", 0.5, 0.0, 0.0702], ["N", 0.6667, 0.3333, 0.0702], ["N", 0.8333, 0.6667, 0.0702], ["N", 0.8333, 0.1667, 0.0702], ["Ga", 0.0, 0.5, 0.1127], ["Ga", 0.1667, 0.8333, 0.1127], ["Ga", 0.0, 0.0, 0.1127], ["Ga", 0.1667, 0.3333, 0.1127], ["Ga", 0.3333, 0.6667, 0.1127], ["Ga", 0.3333, 0.1667, 0.1127], ["Ga", 0.5, 0.5, 0.1127], ["Ga", 0.6667, 0.8333, 0.1127], ["Ga", 0.5, 0.0, 0.1127], ["Ga", 0.6667, 0.3333, 0.1127], ["Ga", 0.8333, 0.6667, 0.1127], ["Ga", 0.8333, 0.1667, 0.1127], ["N", 0.1667, 0.6667, 0.1266], ["N", 0.3333, 1.0, 0.1266], ["N", 0.1667, 0.1667, 0.1266], ["N", 0.3333, 0.5, 0.1266], ["N", 0.5, 0.8333, 0.1266], ["N", 0.5, 0.3333, 0.1266], ["N", 0.6667, 0.6667, 0.1266], ["N", 0.8333, 1.0, 0.1266], ["N", 0.6667, 0.1667, 0.1266], ["N", 0.8333, 0.5, 0.1266], ["N", 0.0, 0.8333, 0.1266], ["N", 1.0, 0.3333, 0.1266], ["Ga", 0.1667, 0.6667, 0.169], ["Ga", 0.3333, 1.0, 0.169], ["Ga", 0.1667, 0.1667, 0.169], ["Ga", 0.3333, 0.5, 0.169], ["Ga", 0.5, 0.8333, 0.169], ["Ga", 0.5, 0.3333, 0.169], ["Ga", 0.6667, 0.6667, 0.169], ["Ga", 0.8333, 1.0, 0.169], ["Ga", 0.6667, 0.1667, 0.169], ["Ga", 0.8333, 0.5, 0.169], ["Ga", 0.0, 0.8333, 0.169], ["Ga", 1.0, 0.3333, 0.169], ["N", 0.0, 0.5, 0.1829], ["N", 0.1667, 0.8333, 0.1829], ["N", 0.0, 0.0, 0.1829], ["N", 0.1667, 0.3333, 0.1829], ["N", 0.3333, 0.6667, 0.1829], ["N", 0.3333, 0.1667, 0.1829], ["N", 0.5, 0.5, 0.1829], ["N", 0.6667, 0.8333, 0.1829], ["N", 0.5, 0.0, 0.1829], ["N", 0.6667, 0.3333, 0.1829], ["N", 0.8333, 0.6667, 0.1829], ["N", 0.8333, 0.1667, 0.1829], ["Ga", 0.0, 0.5, 0.2254], ["Ga", 0.1667, 0.8333, 0.2254], ["Ga", 0.0, 0.0, 0.2254], ["Ga", 0.1667, 0.3333, 0.2254], ["Ga", 0.3333, 0.6667, 0.2254], ["Ga", 0.3333, 0.1667, 0.2254], ["Ga", 0.5, 0.5, 0.2254], ["Ga", 0.6667, 0.8333, 0.2254], ["Ga", 0.5, 0.0, 0.2254], ["Ga", 0.6667, 0.3333, 0.2254], ["Ga", 0.8333, 0.6667, 0.2254], ["Ga", 0.8333, 0.1667, 0.2254], ["N", 0.1667, 0.6667, 0.2393], ["N", 0.3333, 1.0, 0.2393], ["N", 0.1667, 0.1667, 0.2393], ["N", 0.3333, 0.5, 0.2393], ["N", 0.5, 0.8333, 0.2393], ["N", 0.5, 0.3333, 0.2393], ["N", 0.6667, 0.6667, 0.2393], ["N", 0.8333, 1.0, 0.2393], ["N", 0.6667, 0.1667, 0.2393], ["N", 0.8333, 0.5, 0.2393], ["N", 0.0, 0.8333, 0.2393], ["N", 1.0, 0.3333, 0.2393], ["H", 0.3333, 1.0, 0.2614], ["H", 0.1667, 0.1667, 0.2614], ["H", 0.3333, 0.5, 0.2614], ["H", 0.5, 0.8333, 0.2614], ["H", 0.6667, 0.6667, 0.2614], ["H", 0.6667, 0.1667, 0.2614], ["H", 0.8333, 0.5, 0.2614], ["H", 0.0, 0.8333, 0.2614], ["H", 1.0, 0.3333, 0.2614], ["Ga", 0.2758, 0.7685, 0.7897], ["Ti", 0.4268, 0.4731, 0.7748], ["Ga", 0.6995, 0.0705, 0.8428], ["N", 0.1415, 0.1854, 0.8572], ["N", 0.0831, 0.9247, 0.7042], ["O", 0.709, 0.6611, 0.6946], ["O", 0.885, 0.3188, 0.6995], ["O", 0.4238, 0.5713, 0.8582], ["O", 0.825, 0.4478, 0.7663], ["O", 0.6125, 0.1414, 0.9076], ["N", 0.8477, 0.1758, 0.9558], ["N", 0.488, 0.4855, 0.6511], ["N", 0.2799, 0.996, 0.7471], ["Ga", 0.2387, 0.7193, 0.6739], ["Ga", 0.13, 0.8105, 0.7336], ["Ga", 0.4292, 0.9702, 0.7314], ["Ti", 0.318, 0.5093, 0.9379], ["O", 0.7404, 0.2166, 0.8152], ["O", 0.3957, 0.454, 0.7033], ["O", 0.4564, 0.3356, 0.8637], ["Ti", 0.5173, 0.7149, 0.8333], ["N", 0.3897, 0.5886, 0.7513], ["Ti", 0.1341, 0.827, 0.8559], ["Ti", 0.4529, 0.0257, 0.8905], ["Ga", 0.2219, 0.742, 0.9277], ["O", 0.6275, 0.4597, 0.9142], ["O", 0.982, 0.1674, 0.7995], ["O", 0.6943, 0.8097, 0.7459], ["Ga", 0.219, 0.517, 0.8271], ["O", 0.9285, 0.7504, 0.7421], ["N", 0.6956, 0.6492, 0.8633], ["O", 0.4571, 0.4636, 0.9617], ["N", 0.9142, 0.5313, 0.8537], ["O", 0.4945, 0.0392, 0.648], ["Ga", 0.5159, 0.8282, 0.9413], ["Ga", 0.66, 0.4962, 0.6694], ["Ti", 0.0186, 0.3854, 0.673], ["O", 0.183, 0.3582, 0.6513], ["O", 0.2822, 0.9972, 0.8652], ["O", 0.5366, 0.9931, 0.9615], ["O", 0.1213, 0.7302, 0.892], ["Ga", 0.0061, 0.3653, 0.9425], ["N", 0.1747, 0.3861, 0.9607], ["O", 0.6825, 0.8501, 0.9611], ["N", 0.6009, 0.5126, 0.751], ["O", 0.9025, 0.1921, 0.6505], ["Ga", 0.7902, 0.6011, 0.7659], ["O", 0.3541, 0.2811, 0.7586], ["N", 0.6534, 0.8288, 0.6504], ["O", 0.1339, 0.1969, 0.6937], ["O", 0.7958, 0.6457, 0.9554], ["Ga", 0.7284, 0.218, 0.7233], ["Ti", 0.1846, 0.0911, 0.7236], ["O", 0.5065, 0.7399, 0.6994], ["N", 0.5807, 0.0591, 0.7026], ["N", 0.0513, 0.4521, 0.8071], ["N", 0.9838, 0.958, 0.6493], ["O", 0.8016, 0.1508, 0.7516], ["O", 0.3581, 0.6887, 0.9611], ["O", 0.2815, 0.8289, 0.7061], ["O", 0.6948, 0.8954, 0.8431], ["N", 0.8615, 0.7019, 0.8008], ["Ti", 0.8805, 0.8876, 0.7306], ["O", 0.2899, 0.3946, 0.8064], ["O", 0.3432, 0.6816, 0.6477], ["N", 0.1582, 0.0569, 0.8019], ["O", 0.0775, 0.385, 0.7484], ["O", 0.9968, 0.492, 0.6476], ["Ti", 0.5133, 0.4968, 0.8804], ["Ti", 0.0246, 0.5319, 0.8845], ["Ti", 0.0437, 0.2619, 0.8746], ["Ti", 0.8129, 0.8399, 0.8678], ["O", 0.5561, 0.6574, 0.7979], ["O", 0.3762, 0.2032, 0.7018], ["Ga", 0.2209, 0.5622, 0.7342], ["Ti", 0.3164, 0.33, 0.6761], ["Ti", 0.6519, 0.2848, 0.7914], ["O", 0.6732, 0.4336, 0.8138], ["O", 0.808, 0.6431, 0.647], ["N", 0.015, 0.0573, 0.7449], ["N", 0.8318, 0.8968, 0.9078], ["O", 0.3439, 0.1786, 0.9647], ["N", 0.118, 0.4497, 0.8645], ["O", 0.4021, 0.862, 0.913], ["O", 0.9569, 0.4919, 0.9616], ["O", 0.6282, 0.3201, 0.6468], ["O", 0.8239, 0.9618, 0.6959], ["Ga", 0.5216, 0.3322, 0.7315], ["O", 0.8658, 0.2029, 0.8591], ["Ga", 0.1449, 0.9583, 0.6652], ["Ti", 0.7796, 0.4734, 0.937], ["O", 0.177, 0.558, 0.9204], ["Ga", 0.025, 0.8684, 0.8079], ["Ga", 0.0079, 0.4975, 0.7725], ["O", 0.8831, 0.4229, 0.9117], ["Ga", 0.5327, 0.7668, 0.7675], ["N", 0.3406, 0.1409, 0.912], ["Ga", 0.7163, 0.7426, 0.9332], ["Ga", 0.803, 0.7989, 0.6644], ["Ga", 0.9101, 0.0584, 0.9334], ["Ga", 0.2881, 0.1715, 0.8745], ["O", 0.4529, 0.8797, 0.7658], ["O", 0.1856, 0.8534, 0.9547], ["N", 0.1534, 0.6705, 0.7565], ["N", 0.9799, 0.8469, 0.8515], ["Ga", 0.209, 0.0346, 0.9417], ["O", 0.0382, 0.0239, 0.9568], ["O", 0.1651, 0.547, 0.6949], ["Ti", 0.9737, 0.1992, 0.7607], ["N", 0.3582, 0.7087, 0.8185], ["Ti", 0.7931, 0.5897, 0.8345], ["Ti", 0.5089, 0.174, 0.6718], ["Ti", 0.4585, 0.3245, 0.9357], ["Ga", 0.5639, 0.6251, 0.7224], ["Ga", 0.9106, 0.3706, 0.8339], ["O", 0.5276, 0.0081, 0.8576], ["O", 0.5957, 0.2271, 0.749], ["Ga", 0.6727, 0.1629, 0.945], ["O", 0.3654, 0.4027, 0.9115], ["N", 0.6491, 0.3191, 0.9581], ["Ga", 0.633, 0.9269, 0.6863], ["O", 0.169, 0.8132, 0.8157], ["O", 0.6329, 0.3601, 0.6976], ["O", 0.022, 0.2317, 0.9135], ["O", 0.4768, 0.1683, 0.8005], ["O", 0.1732, 0.8179, 0.6494], ["Ga", 0.9707, 0.0953, 0.6717], ["Ti", 0.1479, 0.2054, 0.8157], ["Ga", 0.3181, 0.1103, 0.7799], ["O", 0.5301, 0.6797, 0.9209], ["O", 0.3122, 0.1427, 0.6508], ["Ga", 0.4884, 0.6542, 0.6628]]}, "definitions": "The barrier for holes is the channel's valence edge less the insulator's, and that for electrons is the insulator's conduction edge less the channel's. By our own rule, the glass's valence edge passes over one filled level for every 20 anions, which in oxides usually puts it 0.2 to 0.7 eV under the highest, and with nitrogen can put it further. Its conduction edge passes over up to as many empty levels that are spread over fewer than ten atoms.", "run_times": ["r²SCAN and HSE06 on the channel's crystal (4 atoms): 11 s on 16 vCPUs (Intel Xeon).", "melt, quench and vibrations of the glass with PET-MAD, 6 runs (119 atoms): 2,695 to 4,196 s each on 4 vCPUs (AMD EPYC).", "r²SCAN relaxation of the glass in the DFT code, 6 runs (119 atoms): 353 to 992 s each on 16 vCPUs (Intel Xeon).", "levels of the glass in the DFT code, once with HSE06 and twice with dielectric-dependent PBE0, 6 runs (119 atoms): 657 to 933 s each on 16 vCPUs (Intel Xeon).", "melt and quench of the insulator on the channel with PET-MAD, 10 runs (300 atoms): 1,339 to 2,531 s each on 16 vCPUs (AMD EPYC).", "r²SCAN relaxation of the stack in the DFT code, 10 runs (390 atoms): 458 to 1,403 s each on 16 vCPUs (Intel Xeon)."]}